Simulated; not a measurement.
{"step": "CH3CH2CH2CH* → CH3CH2CH2C* + H*", "face": "Ru(0001)", "about": "Part of a network of reactions for the thermal atomic layer deposition of Ru on itself. The slab was cut from the crystal at rev-vdW-DF2's lattice (a = 2.711, c = 4.276 Å), and is 6.4 Å thick, with its lowest 50% of atoms held. In rev-vdW-DF2's tests of this slab with Cl, CO and an adatom, a finer k-mesh than the energies' moved an energy of adsorption by up to 0.01 eV (0.5%), a wider cell (where the site was the same) by 0.01 eV (0.6%), and more held layers by 0.07 eV (3.3%), where the percentages are of those energies' mean size.", "method": "Plane-wave PAW DFT in our DFT code. rev-vdW-DF2 made the structures and vibrations, from starts that learned potentials proposed, and r²SCAN+rVV10, optB88-vdW and RPBE are single points on those structures. optB88-vdW is close kin to rev-vdW-DF2, so their agreement shows little, and RPBE has no dispersion, so it binds large fragments too weakly. A star marks what is adsorbed. Each fragment is alone in its cell on a clean face, where a film that grows is crowded and rough. Energies are electronic, with no zero-point energy unless they say so. The slab is Ru64, with its lowest 32 atoms held, in a cell of 1.02 nm² by 25 Å, with a dipole correction. Its k-mesh is 2×2 shifted for structures and 3×3 shifted for energies, which are extrapolated from a Gaussian smearing of 0.2 eV. Each energy had a search for lower electronic states. rev-vdW-DF2's also tested for a magnet, and the other methods have spin only where it found one. Wavenumbers are with the slab held still, so by the reduced mass the stretch of a bond to one of its atoms is too low, by up to about half where that atom is much the lighter. Reactants and products are each at their lowest found, and apart, from runs that aren't among those timed here. Atoms count as bonded within 1.22 times the sum of their covalent radii plus 0.1 Å, and hollows of different stacking aren't told apart.", "search": "The learned potential PET-MAD began 18 scans and 40 guesses with the bonds half made, and refined the lowest, which it also tried at 24 other places. DFT tried 3 of the lowest paths, and a lower one may exist. Moves between sites and conformers are taken to be faster than the step. One calculator jumped between all these structures, which is the likely cause of any warning on its trajectory's energy.", "known_errors": ["Against 15 barriers of small molecules on Ru, Rh, Ir and NiAl, derived from measurements (three are those of functionals that match molecular beams, one of them RPBE), the mean absolute error was 0.41 eV (46% of the mean size) in rev-vdW-DF2, 0.50 (55%) in r²SCAN+rVV10, 0.35 (39%) in optB88-vdW and 0.16 (18%) in RPBE. On average rev-vdW-DF2 put the 7 from the gas 0.56 eV (77%) too low, the 5 splittings on the surface 0.29 eV (31%) too low and the 3 recombinations 0.28 eV (22%) too high. In rev-vdW-DF2, 29 differences between them of over 0.2 eV (0.87 on average) were 58% off, and 86% had the right sign. So rev-vdW-DF2 missed our pass mark (0.2 eV and 25%, with differences under 50% off and 85% right in sign). RPBE met it. Trends between faces are barely tested. No measured case had a halogen, a precursor or a large ligand, or was on Mo or a silicide.", "A random 162 steps were searched again on PET-MAD alone, about three times as hard and from another seed. In rev-vdW-DF2 its top was over 0.1 eV lower (about 14% of a typical barrier) in 24, and that much higher in 11. Only 10 of the lower ones were converged saddles that lead to the products, and those were at most 0.5 eV lower.", "As a test of the program alone, VASP made r²SCAN+rVV10 single points on the same structures for 1099 steps of smaller fragments without spin. Its barriers differed from our DFT code's by a mean 0.004 eV (0.6% of their mean size), and by at most 0.03."], "outcome": "The top is a saddle that was converged on DFT's forces, with a negative curvature along its mode. DFT relaxations from its two sides gave the structures before and after it. Those could stop at 0.05 eV/Å, so either may be a shelf and no true minimum.", "top_above_the_reactants_eV": {"rev-vdW-DF2": 0.02, "r²SCAN+rVV10": 0.01, "optB88-vdW": 0.04, "RPBE": 0.06, "range": "0.05 eV, of values near zero (0.03 eV without RPBE)"}, "reaction_energy_eV": {"rev-vdW-DF2": -0.73, "r²SCAN+rVV10": -0.8, "optB88-vdW": -0.71, "RPBE": -0.62, "range": "0.18 eV, 25% of their mean size (0.09 eV without RPBE)", "signs": "agree"}, "rates": {"about": "By transition-state theory, at kT/h over the highest in free energy of the top and the two sides, with no tunnelling, diffusion or count of equivalent paths. Where two fragments meet, a constant is per site, and is to be multiplied by both coverages. The adsorbate's atoms vibrate harmonically on a rigid slab, with imaginary modes and those under 50 cm⁻¹ raised to that, which understates the entropy of what is loosely bound.", "°C": [200, 300, 400], "forward": {"rev-vdW-DF2_zero_point_change_to_the_top_eV": -0.08, "rev-vdW-DF2_prefactor_over_the_top_at_300_°C_per_s": "7.9e+12", "log10_rate_constant_per_s": {"rev-vdW-DF2": [13.0, 13.1, 13.1], "r²SCAN+rVV10": [13.0, 13.1, 13.1], "optB88-vdW": [13.0, 13.1, 13.1], "RPBE": [13.0, 13.1, 13.1], "range": [0.0, 0.0, 0.0], "range_without_RPBE": [0.0, 0.0, 0.0]}}, "backward": {"rev-vdW-DF2_zero_point_change_to_the_top_eV": 0.01, "rev-vdW-DF2_prefactor_over_the_top_at_300_°C_per_s": "9.5e+12", "log10_rate_constant_per_s": {"rev-vdW-DF2": [4.4, 6.0, 7.1], "r²SCAN+rVV10": [3.6, 5.3, 6.6], "optB88-vdW": [4.6, 6.1, 7.2], "RPBE": [5.5, 6.9, 7.9], "range": [1.9, 1.6, 1.3], "range_without_RPBE": [1.0, 0.8, 0.6]}}}, "in_rev-vdW-DF2": {"apart": {"CH3CH2CH2CH*": "C to 3 Ru; H to 1 Ru", "CH3CH2CH2C*": "C to 3 Ru", "H*": "H to 3 Ru"}, "along_the_path": {"before": {"eV_against_the_top_on_the_structures_mesh": -0.03, "parting_C1–H2_Å": 1.25, "bonded": "C to 3 Ru; H to 1 Ru"}, "top": {"eV_against_the_top_on_the_structures_mesh": 0.0, "parting_C1–H2_Å": 1.44, "bonded": "C to 3 Ru; H to 1 Ru"}, "after": {"eV_against_the_top_on_the_structures_mesh": -0.74, "parting_C1–H2_Å": 3.15, "bonded": "C to 3 Ru; H to 3 Ru"}}, "at_the_top": {"bonds_to_the_slab_Å": {"C1–Ru(s)": [2.07, 2.07, 2.1], "H2–Ru(s)": [1.66]}, "own_bonds_Å": {"C1–C3": 1.52, "C3–C6": 1.54, "C6–C9": 1.52}, "bader_charge_e": -0.41, "bader_charges_e": {"C1": -0.47, "C3": 0.05, "C6": 0.05, "C9": 0.02}, "work_function_eV": {"clean": 5.3, "with_it": 4.73}, "d_band_centre_of_the_bonded_atoms_when_clean_eV": -1.46, "largest_move_of_a_slab_atom_Å": 0.11, "wavenumbers_cm-1": "526i 47 61 113 157 201 268 348 372 411 518 567 752 824 860 974 1041 1049 1058 1193 1223 1281 1319 1355 1402 1414 1428 1432 1943 2861 2895 2909 2947 2951 2966 3006", "structure_Å": "C1 0.00 0.00 1.38; H2 -0.01 1.41 1.69; C3 0.01 -0.40 2.85; H4 -0.74 0.20 3.40; H5 -0.33 -1.45 2.91; C6 1.38 -0.28 3.54; H7 2.10 -0.94 3.02; H8 1.27 -0.68 4.56; C9 1.95 1.13 3.61; H10 1.23 1.84 4.06; H11 2.87 1.16 4.20; H12 2.20 1.52 2.60; Ru(s) -1.42 -0.77 0.09; Ru(s) 1.40 -0.77 0.07; Ru(s) -0.01 1.61 0.04"}}, "run_times": ["a search for a fragment's poses with the learned potential PET-MAD (76 atoms): 189 s on 16 vCPUs (AMD EPYC).", "a search for a step's saddles with the learned potential PET-MAD (76 atoms): 724 s on 16 vCPUs (AMD EPYC).", "rev-vdW-DF2 search for a saddle and its ends in our DFT code, with the learned potential PET-MAD choosing the steps (76 atoms): 627 s on 16 vCPUs (AMD EPYC).", "rev-vdW-DF2 relaxation of a slab in our DFT code (64 atoms): 29 s on 16 vCPUs (AMD EPYC).", "rev-vdW-DF2 single point on a slab in our DFT code, with a search for lower electronic states, 3 runs (64 to 76 atoms): 18 to 319 s each on 16 vCPUs (AMD EPYC).", "r²SCAN+rVV10 single point on a slab in our DFT code, with a search for lower electronic states, 2 runs (64 to 76 atoms): 115 to 181 s each on 16 vCPUs (AMD EPYC).", "optB88-vdW single point on a slab in our DFT code, with a search for lower electronic states, 2 runs (64 to 76 atoms): 35 to 49 s each on 16 vCPUs (AMD EPYC).", "RPBE single point on a slab in our DFT code, with a search for lower electronic states, 2 runs (64 to 76 atoms): 31 to 34 s each on 16 vCPUs (AMD EPYC).", "rev-vdW-DF2 force constants of an adsorbate by finite differences in our DFT code, 2 runs (76 atoms): 500 to 571 s each on 16 vCPUs (AMD EPYC)."]}